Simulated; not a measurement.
{"molecule": "RuCl(OH)", "what": "How chloro(hydroxo)ruthenium ionises, takes up an electron and breaks into ions, in the gas", "formula": "HClORu", "ligands": {"OH": "hydroxo"}, "about": "Each species is calculated as one molecule in vacuum, in its lowest form found. Molecules are chosen to fill series, and some have never been made.", "series": ["The ions of MCl(OH), in the gas", "The ions of Ru(OH)X, in the gas", "The ions of RuClX, in the gas", "The ions of RuClₙ(OH), in the gas", "The ions of RuCl₂₋ₙ(OH)ₙ, in the gas", "Ions by the loss of Cl from MCl(OH), in the gas", "Ions by the loss of X from Ru(OH)X, in the gas", "Ions by the loss of Cl from RuClX, in the gas", "Ions by the loss of Cl from RuClₙ(OH), in the gas", "Ions by the loss of OH from MCl(OH), in the gas", "Ions by the loss of OH from Ru(OH)X, in the gas", "Ions by the loss of X from RuClX, in the gas", "Ions by the loss of OH from RuClₙ(OH), in the gas"], "method": {"program": "PySCF 2.15.1, with density fitting. Our own code converges most of its orbitals, by direct minimisation, moves the atoms, and does some of its sums in a faster order.", "structures": "Relaxed in ωB97X-D3(BJ) and def2-TZVP (def2-SVP on C and H past 12 atoms), with core potentials beyond Kr, and with diffuse s and p functions for an anion. Differences of its forces gave the harmonic vibrations. Hirshfeld's charges and spins rest on spherical, spin-restricted Hartree–Fock atoms in their ground configurations, with fractional fillings.", "search": "A neutral's shapes, conformers and spins were searched with the learned potential OrbMol-v2, and then with DFT. Each ion was relaxed in its likely spins, first in def2-SVP, from the neutral's structure, from forms that the potential proposed and, with up to 8 atoms, from stretched and bent ones. It's the lowest form that any start reached, even if its bonds changed. Other isomers weren't searched for, and may lie lower.", "energies": "Differences of single points on those structures, with all electrons and scalar relativity (X2C), in x2c-TZVPPall with diffuse s, p and d functions (on H, x2c-TZVPall with a diffuse s). Each electronic state is the lowest found in ωB97X-D3(BJ), and the other methods start from it. Open shells are unrestricted, and so is a singlet where that was found to lower it. The main method is ωB97M-V, whose VV10 term is added after convergence, and B2GP-PLYP is a double hybrid. Each species has the spin that is lowest in ωB97M-V, unless all three other functionals put another lower. PBE0, and r²SCAN more so, tend to spread a hole or an extra electron too widely, which makes such ions too stable. An anion counts only if it holds its electron, in ωB97M-V and at its own structure, since the energy of one that doesn't depends on the basis.", "CCSD(T)": "On BHandHLYP's determinant of the same state, in x2c-QZVPPall with diffuse s to f functions (on H, x2c-TZVPPall with diffuse s and p). The empty orbitals are cut to the natural ones with fillings over about 10⁻⁴, and MP2 adds the rest. The valence is correlated, with the outer core of groups 1 to 12 and the filled d shell of groups 13 and 14. It isn't extrapolated to a complete basis.", "shared_terms": "Every method's value includes the same spin–orbit shift, from two-component X2C with Boettger's screening, in a split-valence basis, with 30% exact and 70% non-collinear Slater exchange, whose spin part is scaled where a transition metal's spin would otherwise change. In tests that scaling itself lowered a state by up to 0.14 eV (2% of an ionisation energy), and which states had it isn't recorded. The shift can also miss much of a degenerate level's lowering, which matters most in small radicals of heavy metals. Adiabatic values and thresholds are for 0 K, with the same unscaled zero-point energies. Vertical ones have none. An affinity is positive where the anion lies below the neutral.", "neutrals_whose_search_was_refined_in_PBE0-D3(BJ)_in_dft": ["RuCl", "OH"]}, "checks_against_measurements": ["On 24 measured vertical ionisation energies of transition metals' compounds (d⁰ and d¹⁰ halides and oxides, metallocenes and two carbonyls), ωB97M-V is off by a mean of 0.22 eV (2.3%), which passes the limit of 5% that was set beforehand, as do its trends. It had no case like this one, so this counts as unchecked.", "On 23 measured adiabatic ionisation energies of transition metals' compounds (small oxides, carbonyls, Cp compounds and three monofluorides), ωB97M-V is off by a mean of 0.22 eV (2.9%), which passes the limit of 5% that was set beforehand, as do its trends. It had no case like this one, so this counts as unchecked.", "On 36 measured adiabatic electron affinities of transition metals' compounds (mostly oxides and carbonyls, with only two halides), ωB97M-V is off by a mean of 0.20 eV (9.8%), which passes the limit of 12% that was set beforehand, as do its trends. It had no case like this one, so this counts as unchecked.", "On 14 measured vertical detachment energies (two thirds of them of metal halides' closed-shell anions), ωB97M-V is off by a mean of 0.13 eV (2.7%), but that is too few to judge. It gave no value for 1 more. Its mean signed error is -2.0%, and its largest is 0.22 eV. Its differences between related molecules are 17% off, and 5 of the 5 that are clearly not zero have the right sign. The other methods' mean errors are PBE0-D3(BJ) 11.1% on 14, r²SCAN-D4 15.0% on 14, B2GP-PLYP-D3(BJ) 5.4% on 14, CCSD(T) 1.2% on 14.", "On 16 measured thresholds of dissociative ionisation (of halomethanes, three hydrides and three carbonyls), ωB97M-V is off by a mean of 0.25 eV (2.1%), which passes the limit of 3% that was set beforehand, as do its trends. It had no case like this one, so this counts as unchecked.", "Vertical affinities and the other thresholds have no check of their own."], "check_of_the_search": "120 of these molecules, of up to 25 atoms, were drawn at random and calculated again from other starts, with twice the search. Of 63 main-group ones, 59 kept their ionisation energies and adiabatic affinity within 0.05 eV (about 0.5% of an ionisation energy), and in 1 a value changed by over 0.2 eV or only one search found the ion. Of 57 with a transition metal, 54 kept their ionisation energies and adiabatic affinity within 0.05 eV (about 0.5% of an ionisation energy), and in none a value changed by over 0.2 eV or only one search found the ion.", "check_in_a_second_code": "Psi4 1.11 repeated ωB97M-V's single points for 56 small molecules drawn at random, from its own first guess and with no search for the electronic state. Of 99 adiabatic ionisation energies and affinities, 88 agree within 0.02 eV (about 0.2% of an ionisation energy, or 1% of an affinity), and 9 differ by over 0.1 eV. In 8 of those Psi4's total energies are the higher, as they would be if it stopped in a higher state. The median difference is 0.3 meV. ", "doubts": ["Some of these results are doubtful; see the notes after them."], "ionisation": {"vertical_ionisation_energy": {"eV": {"ωB97M-V": 9.91, "PBE0-D3(BJ)": 9.6, "r²SCAN-D4": 9.38, "B2GP-PLYP-D3(BJ)": 9.67, "CCSD(T)": 9.66}, "agreement": "They agree on its sign, and span 0.53 eV (5% of ωB97M-V's).", "of_which_eV": {"spin–orbit": 0.03}}, "adiabatic_ionisation_energy": {"eV": {"ωB97M-V": 9.18, "PBE0-D3(BJ)": 9.09, "r²SCAN-D4": 8.9, "B2GP-PLYP-D3(BJ)": 9.11, "CCSD(T)": 9.24}, "agreement": "They agree on its sign, and span 0.34 eV (4% of ωB97M-V's).", "of_which_eV": {"zero-point": 0.03, "spin–orbit": -0.1}}, "the_ion's_relaxation_from_the_neutral's_structure_in_ωB97M-V_eV": -0.63, "the_orbital_that_is_emptied_in_ωB97M-V": {"percent_on": {"Ru 4d": 100}, "rms_radius_Å": 1.0, "without_that_electron_it_is_a": "sextet"}}, "attachment": {"vertical_electron_affinity": {"eV": {"ωB97M-V": 1.98, "PBE0-D3(BJ)": 1.79, "r²SCAN-D4": 1.82, "B2GP-PLYP-D3(BJ)": 1.98, "CCSD(T)": 1.99}, "agreement": "They agree on its sign, and span 0.20 eV (10% of ωB97M-V's).", "of_which_eV": {"spin–orbit": 0.01}}, "adiabatic_electron_affinity": {"eV": {"ωB97M-V": 2.11, "PBE0-D3(BJ)": 1.89, "r²SCAN-D4": 1.93, "B2GP-PLYP-D3(BJ)": 2.09, "CCSD(T)": 2.11}, "agreement": "They agree on its sign, and span 0.22 eV (10% of ωB97M-V's).", "of_which_eV": {"zero-point": 0.01, "spin–orbit": 0.01}}, "anion's_vertical_detachment_energy": {"eV": {"ωB97M-V": 2.2, "PBE0-D3(BJ)": 2.0, "r²SCAN-D4": 2.02, "B2GP-PLYP-D3(BJ)": 2.19, "CCSD(T)": 2.19}, "agreement": "They agree on its sign, and span 0.20 eV (9% of ωB97M-V's).", "of_which_eV": {"spin–orbit": 0.01}}, "the_ion's_relaxation_from_the_neutral's_structure_in_ωB97M-V_eV": -0.12, "the_extra_electron's_orbital_in_the_relaxed_anion_in_ωB97M-V": {"percent_on": {"Ru 4d": 49, "Ru 5s": 45}, "rms_radius_Å": 1.7, "without_that_electron_it_is_a": "quintet"}}, "breaking": {"a_threshold_is": "The least energy that an electron has to bring, for two parts at rest in their lowest forms. An ion can appear later than that, since no barrier or rate of breaking is calculated, and attachment happens only at the molecule's resonances, which aren't calculated either. A negative threshold means that the step gives out energy. To break a bond into neutrals or an ion pair, an electron usually has to excite the molecule first, which can take several eV more than the energy given. Only the breaks that are listed were calculated, and another, such as one within a ligand or the loss of H2 or HX, may need less.", "breaks": [{"parts": [{"species": "Ru(OH)", "name": "hydroxoruthenium", "spins": {"Ru(OH)": "quartet", "Ru(OH)⁺": "quintet", "Ru(OH)⁻": "quintet"}, "in_ωB97M-V_eV": {"adiabatic ionisation energy": 7.68, "adiabatic electron affinity": 0.84}}, {"species": "Cl", "name": "chlorine atom", "spins": {"Cl": "doublet", "Cl⁺": "triplet", "Cl⁻": "singlet"}, "in_ωB97M-V_eV": {"adiabatic ionisation energy": 12.99, "adiabatic electron affinity": 3.59}}], "thresholds": [{"bond dissociation energy at 0 K": "RuCl(OH) → Ru(OH) + Cl", "eV": {"ωB97M-V": 4.12, "PBE0-D3(BJ)": 4.24, "r²SCAN-D4": 4.38, "B2GP-PLYP-D3(BJ)": 4.19, "CCSD(T)": 4.31}, "agreement": "They agree on its sign, and span 0.26 eV (6% of ωB97M-V's).", "of_which_eV": {"zero-point": -0.03, "spin–orbit": -0.16}}, {"dissociative ionisation": "e⁻ + RuCl(OH) → Ru(OH)⁺ + Cl + 2 e⁻", "eV": {"ωB97M-V": 11.8, "PBE0-D3(BJ)": 11.87, "r²SCAN-D4": 12.0, "B2GP-PLYP-D3(BJ)": 11.81, "CCSD(T)": 11.9}, "agreement": "They agree on its sign, and span 0.20 eV (2% of ωB97M-V's).", "of_which_eV": {"zero-point": -0.04, "spin–orbit": -0.04}, "dissociation_energy_of_RuCl(OH)⁺_into_these_in_ωB97M-V_eV": 2.62}, {"dissociative ionisation": "e⁻ + RuCl(OH) → Ru(OH) + Cl⁺ + 2 e⁻", "eV": {"ωB97M-V": 17.11, "PBE0-D3(BJ)": 17.22, "r²SCAN-D4": 17.41, "B2GP-PLYP-D3(BJ)": 17.07, "CCSD(T)": 17.21}, "agreement": "They agree on its sign, and span 0.34 eV (2% of ωB97M-V's).", "of_which_eV": {"zero-point": -0.03, "spin–orbit": -0.13}, "dissociation_energy_of_RuCl(OH)⁺_into_these_in_ωB97M-V_eV": 7.92}, {"dissociative attachment": "e⁻ + RuCl(OH) → Ru(OH)⁻ + Cl", "eV": {"ωB97M-V": 3.28, "PBE0-D3(BJ)": 3.35, "r²SCAN-D4": 3.33, "B2GP-PLYP-D3(BJ)": 3.2, "CCSD(T)": 3.07}, "agreement": "They agree on its sign, and span 0.28 eV (9% of ωB97M-V's).", "of_which_eV": {"zero-point": -0.05, "spin–orbit": -0.05}, "dissociation_energy_of_RuCl(OH)⁻_into_these_in_ωB97M-V_eV": 5.4}, {"dissociative attachment": "e⁻ + RuCl(OH) → Ru(OH) + Cl⁻", "eV": {"ωB97M-V": 0.54, "PBE0-D3(BJ)": 0.72, "r²SCAN-D4": 0.81, "B2GP-PLYP-D3(BJ)": 0.68, "CCSD(T)": 0.79}, "agreement": "They agree on its sign, and span 0.27 eV (50% of ωB97M-V's).", "of_which_eV": {"zero-point": -0.03, "spin–orbit": -0.12}, "dissociation_energy_of_RuCl(OH)⁻_into_these_in_ωB97M-V_eV": 2.65}, {"ion pair": "e⁻ + RuCl(OH) → Ru(OH)⁺ + Cl⁻ + e⁻", "eV": {"ωB97M-V": 8.22, "PBE0-D3(BJ)": 8.35, "r²SCAN-D4": 8.43, "B2GP-PLYP-D3(BJ)": 8.3, "CCSD(T)": 8.38}, "agreement": "They agree on its sign, and span 0.21 eV (3% of ωB97M-V's).", "of_which_eV": {"zero-point": -0.04, "spin–orbit": 0.0}}]}, {"parts": [{"species": "RuCl", "name": "ruthenium monochloride", "spins": {"RuCl": "quartet", "RuCl⁺": "quintet", "RuCl⁻": "quintet"}, "in_ωB97M-V_eV": {"adiabatic ionisation energy": 8.3, "adiabatic electron affinity": 1.24}}, {"species": "OH", "name": "hydroxyl radical", "spins": {"OH": "doublet", "OH⁺": "triplet", "OH⁻": "singlet"}, "in_ωB97M-V_eV": {"adiabatic ionisation energy": 12.98, "adiabatic electron affinity": 1.7}}], "thresholds": [{"bond dissociation energy at 0 K": "RuCl(OH) → RuCl + OH", "eV": {"ωB97M-V": 3.63, "PBE0-D3(BJ)": 3.74, "r²SCAN-D4": 3.97, "B2GP-PLYP-D3(BJ)": 3.78, "CCSD(T)": 3.93}, "agreement": "They agree on its sign, and span 0.34 eV (9% of ωB97M-V's).", "of_which_eV": {"zero-point": -0.1, "spin–orbit": -0.16}}, {"dissociative ionisation": "e⁻ + RuCl(OH) → RuCl⁺ + OH + 2 e⁻", "eV": {"ωB97M-V": 11.93, "PBE0-D3(BJ)": 11.89, "r²SCAN-D4": 12.02, "B2GP-PLYP-D3(BJ)": 11.95, "CCSD(T)": 12.05}, "agreement": "They agree on its sign, and span 0.16 eV (1% of ωB97M-V's).", "of_which_eV": {"zero-point": -0.09, "spin–orbit": 0.0}, "dissociation_energy_of_RuCl(OH)⁺_into_these_in_ωB97M-V_eV": 2.75}, {"dissociative ionisation": "e⁻ + RuCl(OH) → RuCl + OH⁺ + 2 e⁻", "eV": {"ωB97M-V": 16.6, "PBE0-D3(BJ)": 16.7, "r²SCAN-D4": 16.96, "B2GP-PLYP-D3(BJ)": 16.71, "CCSD(T)": 16.85}, "agreement": "They agree on its sign, and span 0.36 eV (2% of ωB97M-V's).", "of_which_eV": {"zero-point": -0.14, "spin–orbit": -0.16}, "dissociation_energy_of_RuCl(OH)⁺_into_these_in_ωB97M-V_eV": 7.42}, {"dissociative attachment": "e⁻ + RuCl(OH) → RuCl⁻ + OH", "eV": {"ωB97M-V": 2.39, "PBE0-D3(BJ)": 2.41, "r²SCAN-D4": 2.46, "B2GP-PLYP-D3(BJ)": 2.38, "CCSD(T)": 2.36}, "agreement": "They agree on its sign, and span 0.10 eV (4% of ωB97M-V's).", "of_which_eV": {"zero-point": -0.1, "spin–orbit": -0.01}, "dissociation_energy_of_RuCl(OH)⁻_into_these_in_ωB97M-V_eV": 4.5}, {"dissociative attachment": "e⁻ + RuCl(OH) → RuCl + OH⁻", "eV": {"ωB97M-V": 1.92, "PBE0-D3(BJ)": 2.16, "r²SCAN-D4": 2.35, "B2GP-PLYP-D3(BJ)": 2.04, "CCSD(T)": 2.15}, "agreement": "They agree on its sign, and span 0.43 eV (22% of ωB97M-V's).", "of_which_eV": {"zero-point": -0.09, "spin–orbit": -0.16}, "dissociation_energy_of_RuCl(OH)⁻_into_these_in_ωB97M-V_eV": 4.04}, {"ion pair": "e⁻ + RuCl(OH) → RuCl⁺ + OH⁻ + e⁻", "eV": {"ωB97M-V": 10.22, "PBE0-D3(BJ)": 10.31, "r²SCAN-D4": 10.4, "B2GP-PLYP-D3(BJ)": 10.22, "CCSD(T)": 10.27}, "agreement": "They agree on its sign, and span 0.18 eV (2% of ωB97M-V's).", "of_which_eV": {"zero-point": -0.09, "spin–orbit": 0.0}}]}], "notes": ["In ωB97M-V the lowest dissociative ionisation here is e⁻ + RuCl(OH) → Ru(OH)⁺ + Cl + 2 e⁻, at 11.80 eV. It's the lowest in the other methods too.", "In ωB97M-V the lowest dissociative attachment here is e⁻ + RuCl(OH) → Ru(OH) + Cl⁻, at 0.54 eV. It's the lowest in the other methods too."]}, "structures": [{"species": "RuCl(OH)", "spin": "quintet", "⟨S²⟩_in_ωB97M-V": 6.01, "spins_relaxed": ["singlet", "triplet", "quintet"], "starts_relaxed": {"by the learned potential": 58, "by DFT": 16}, "in_ωB97X-D3(BJ)": {"parts": [{"part": "Ru", "count": 1, "Hirshfeld_charge_e": 0.56, "Hirshfeld_spin": 3.48}, {"part": "Cl", "count": 1, "distances_Å": {"Ru–Cl": 2.251}, "Hirshfeld_charge_e": -0.31, "Hirshfeld_spin": 0.23}, {"part": "OH", "count": 1, "distances_Å": {"Ru–O": 1.893}, "Hirshfeld_charge_e": -0.25, "Hirshfeld_spin": 0.3}], "angles_degrees": {"Cl–Ru–O": [179]}, "zero_point_energy_eV": 0.352, "harmonic_wavenumbers_cm⁻¹": "93 107 387 493 673 3927", "atoms_Å": "Ru 0.000 0.000 0.000; Cl 1.989 -0.766 -0.724; O -1.660 0.645 0.640; H -1.928 0.896 1.525"}}, {"species": "RuCl(OH)⁺", "spin": "quartet", "⟨S²⟩_in_ωB97M-V": 3.76, "spins_relaxed": ["doublet", "quartet", "sextet"], "electronic_energies_of_other_low_spins_over_this_one_eV": {"sextet": {"ωB97M-V": 0.41, "PBE0-D3(BJ)": 0.26, "r²SCAN-D4": 0.23, "B2GP-PLYP-D3(BJ)": 0.31}, "doublet": {"ωB97M-V": 0.45, "PBE0-D3(BJ)": 0.48, "r²SCAN-D4": 0.44, "B2GP-PLYP-D3(BJ)": 0.51, "note": "This is a mixture of spins (⟨S²⟩ is 1.41 in ωB97M-V), so the pure doublet's gap may differ much."}}, "starts_relaxed": {"by the learned potential": 54, "by DFT": 16}, "in_ωB97X-D3(BJ)": {"parts": [{"part": "Ru", "count": 1, "Hirshfeld_charge_e": 0.94, "Hirshfeld_spin": 2.48}, {"part": "Cl", "count": 1, "distances_Å": {"Ru–Cl": 2.125}, "Hirshfeld_charge_e": 0.03, "Hirshfeld_spin": 0.28}, {"part": "OH", "count": 1, "distances_Å": {"Ru–O": 1.783}, "Hirshfeld_charge_e": 0.04, "Hirshfeld_spin": 0.25}], "angles_degrees": {"Cl–Ru–O": [119]}, "zero_point_energy_eV": 0.377, "harmonic_wavenumbers_cm⁻¹": "117 163 478 788 811 3730", "atoms_Å": "Ru 0.000 0.000 0.000; Cl 1.424 -1.565 0.200; O -1.438 -0.017 1.054; H -1.632 -0.677 1.743"}}, {"species": "RuCl(OH)⁻", "spin": "quartet", "⟨S²⟩_in_ωB97M-V": 3.77, "spins_relaxed": ["doublet", "quartet", "sextet"], "starts_relaxed": {"by the learned potential": 54, "by DFT": 13}, "in_ωB97X-D3(BJ)": {"parts": [{"part": "Ru", "count": 1, "Hirshfeld_charge_e": -0.09, "Hirshfeld_spin": 2.74}, {"part": "Cl", "count": 1, "distances_Å": {"Ru–Cl": 2.316}, "Hirshfeld_charge_e": -0.49, "Hirshfeld_spin": 0.12}, {"part": "OH", "count": 1, "distances_Å": {"Ru–O": 1.98}, "Hirshfeld_charge_e": -0.42, "Hirshfeld_spin": 0.14}], "angles_degrees": {"Cl–Ru–O": [180]}, "zero_point_energy_eV": 0.341, "harmonic_wavenumbers_cm⁻¹": "100 115 314 528 538 3903", "atoms_Å": "Ru 0.000 0.000 0.000; Cl 2.030 -0.822 -0.755; O -1.731 0.699 0.660; H -1.909 0.482 1.577"}}], "notes_on_the_results": {"doubts": ["The triplet of Ru(OH)⁻ lies too close to its quintet to be sure of its spin."]}, "run_times": ["search over shapes, conformers and spins, with the learned potential OrbMol-v2, 2 runs (3 to 4 atoms): 13 to 19 s each on 4 vCPUs (AMD EPYC, Intel Xeon).", "ωB97X-D3(BJ) relaxations of a neutral species, with its vibrations, and its single points in four functionals and with spin–orbit coupling, and its ions at that structure, its Hartree–Fock orbitals and its dipole in small fields, in PySCF, 5 runs (1 to 4 atoms): 20 to 874 s each on 4 vCPUs (AMD EPYC).", "CCSD(T) in a quadruple-zeta basis, in PySCF, 12 runs (2 to 4 atoms): 70 to 460 s each on 8 vCPUs (AMD EPYC, Intel Xeon).", "search over the ions' shapes, conformers and spins, with the learned potential OrbMol-v2, 2 runs (3 to 4 atoms): 16 to 36 s each on 4 vCPUs (AMD EPYC, Intel Xeon).", "ωB97X-D3(BJ) relaxations of a cation, with its vibrations, and its single points in four functionals and with spin–orbit coupling, in PySCF, 5 runs (1 to 4 atoms): 14 to 806 s each on 4 vCPUs (AMD EPYC).", "ωB97X-D3(BJ) relaxations of an anion, with its vibrations, and its single points in four functionals and with spin–orbit coupling, in PySCF, 5 runs (1 to 4 atoms): 13 to 579 s each on 4 vCPUs (AMD EPYC, Intel Xeon).", "CCSD(T) in a quadruple-zeta basis, in PySCF, 6 runs (1 to 2 atoms): 6 to 10 s each on 4 vCPUs (AMD EPYC)."]}